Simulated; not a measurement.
{"formula": "Na2MnGeF6", "space_group": "R3", "property": "orbital make-up of the electronic states", "method": {"name": "r²SCAN+U (U = 1.7 eV on Mn), with Löwdin's projections of the states", "program": "our DFT code", "known_error": "In our tests on eleven compounds of Cr to Ni, VASP's U, which acts on other orbitals than our DFT code's, gave the d states 1 to 9 points more of the valence edge, in one made the lowest empty state another band's, and moved the d states' centre up by up to 0.4 eV and the anion's p down by up to 0.6 in the five where those were compared, while another choice of orbitals often changes a share by 10 to 60% of itself."}, "notes": ["Our DFT code projects the states on free atoms' orbitals, made orthogonal by Löwdin's method, and our own script averages over energy, so counts and shares are approximate.", "A shell's centre is the mean energy of the middle 80% of its filled states, over all its element's atoms, and its marks are the means around their 10% and 90% points. Its count includes its share of the bonds, so a formally empty shell has one too.", "What a shell has below the lowest energy that is counted, as in the 2s bands of N, O and F, is left out, so its count can be short.", "Energies are from the valence-band top, and states are counted down to −12 eV, or −17 for Ge 4s. A shell may have gaps between its marks, so its centre is a mean and needn't be a level. Weight in a distant band can pull a mark far out, and the centre too.", "The U lowers the filled states of the shell that it acts on and raises the empty ones, so these figures depend on its size.", "The shares of the highest filled and the lowest empty state are means over any states that are degenerate with them. Those within 0.3 eV can differ, since a flatter band nearby can outweigh that state.", "The rest of the states lies in shells that aren't named, such as most elements' outer s, or in no orbital, as between the atoms. Most metals' empty p shells aren't projected on, so their neighbours' counts and shares take in part of that weight.", "The remaining notes are on the crystal's structure and ground state.", "In our tests on five chlorides and bromides, the gap in r²SCAN with a U was up to 1.5 eV too narrow. We have tested no fluoride, whose gap may be several eV too narrow.", "r²SCAN+U can choose the wrong magnetic order, or give one to a crystal that really has none."], "caution": "The crystal's structure or ground state is in some doubt; see the notes after the results.", "values": {"filled_shells": {"Mn 3d": {"electrons_per_atom": 5.1, "centre_eV": -2.35, "lower_mark_eV": -5.4, "upper_mark_eV": -0.8}, "Ge 4s": {"electrons_per_atom": 1.8, "centre_eV": -5.1, "lower_mark_eV": -8.5, "upper_mark_eV": -0.7}, "Ge 4p": {"electrons_per_atom": 0.8, "centre_eV": -5.45, "lower_mark_eV": -6.2, "upper_mark_eV": -3.0}, "F 2p": {"electrons_per_atom": 5.7, "centre_eV": -4.53, "lower_mark_eV": -5.9, "upper_mark_eV": -3.2}}, "shares_within_0.3_eV_of_the_valence_band_top_percent": {"F 2p": 42, "Mn 3d": 33, "Ge 4s": 21, "Ge 4p": 2, "the rest": 2}, "shares_within_0.3_eV_of_the_conduction_band_bottom_percent": {"Ge 4p": 51, "F 2p": 10, "Ge 4s": 1, "the rest": 38}, "shares_of_the_highest_filled_state_percent": {"F 2p": 43, "Mn 3d": 32, "Ge 4s": 21, "Ge 4p": 2, "the rest": 1}, "shares_of_the_lowest_empty_state_percent": {"Ge 4p": 51, "F 2p": 10, "the rest": 39}, "other_spins_edge_below_the_valence_band_top_eV": 0.92, "other_spins_edge_above_the_conduction_band_bottom_eV": 0.29, "top_and_bottom_have_opposite_spins": false}, "structure": {"cell": {"a": 5.734, "c": 14.333}, "sites": [["Na", "3a", 0, 0, 0], ["Na", "3a", 0, 0, 0.5012], ["Mn", "3a", 0, 0, 0.716], ["Ge", "3a", 0, 0, 0.2179], ["F", "9b", 0.0661, 0.7073, 0.7877], ["F", "9b", 0.0549, 0.3871, 0.2858]], "relaxed_in": "r²SCAN+U (U = 1.7 eV on Mn)", "starting_structure": "a calculated one from the Alexandria database"}, "ground_state": {"method": "r²SCAN+U", "program": "our DFT code", "energy_above_hull_meV_per_atom": 143, "magnetic_order": "ferromagnetic", "kind_of_order_is_decided_in_this_method": false}, "notes_on_the_results": {"notes": ["The remaining notes are on the crystal's structure and ground state.", "The magnetic order is undecided, since the lowest states are too close to rank with confidence.", "The gap depends on the order: in r²SCAN+U and on the same k-points, another state, with opposed spins and no net moment, has a gap that is 0.43 eV wider."]}, "run_times": {"this_property": ["Our DFT code, r²SCAN+U single point with density of states (10 atoms, 6×6×6 k-mesh, 12×12×12 k-mesh for the density of states, spin-polarised): 70 s on 16 vCPUs (Intel Xeon)."]}}